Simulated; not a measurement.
{"formula": "TiIr6Al5", "space_group": "Immm", "property": "electric field gradients and quadrupole couplings", "method": {"name": "r²SCAN", "program": "dft", "known_error": "These runs use's own PAW data, which differ from the ground state's."}, "notes": ["The gradients are for atoms at rest. Vzz is the tensor's principal value of largest size. A coupling is the size of eQVzz/h, for the isotope's tabulated quadrupole moment Q (Stone, IAEA, INDC(NDS)-0833, 2021). A site's number counts its element's sites in the structure's order.", "Spin–orbit coupling is left out, which can move the gradients at and beside Ir. In our tests it moved some heavy elements' by next to nothing, and Bi's in Bi₂Se₃ by over half."], "caution": "Some of these results are doubtful; see the notes after them.", "values": {"sites": {"Ti": {"Vzz_1e21_V_per_m2": -0.28, "asymmetry": 0.99, "isotope": "49Ti", "quadrupole_coupling_size_MHz": 1.69, "highest_NQR_line_MHz": 0.324}, "Ir1": {"Vzz_1e21_V_per_m2": 9.07, "asymmetry": 0.12, "Vzz_axis": "along b", "isotope": "191Ir", "quadrupole_coupling_size_MHz": 179, "highest_NQR_line_MHz": 89.7}, "Ir2": {"Vzz_1e21_V_per_m2": 11.5, "asymmetry": 0.02, "Vzz_axis": "at 48° to its shortest bond (to Al)", "isotope": "191Ir", "quadrupole_coupling_size_MHz": 228, "highest_NQR_line_MHz": 114}, "Al1": {"Vzz_1e21_V_per_m2": -0.82, "asymmetry": 0.31, "isotope": "27Al", "quadrupole_coupling_size_MHz": 2.92, "highest_NQR_line_MHz": 0.859}, "Al2": {"Vzz_1e21_V_per_m2": -0.22, "asymmetry": 0.42, "isotope": "27Al", "quadrupole_coupling_size_MHz": 0.791, "highest_NQR_line_MHz": 0.23}, "Al3": {"Vzz_1e21_V_per_m2": 0.22, "asymmetry": 0.52, "isotope": "27Al", "quadrupole_coupling_size_MHz": 0.773, "highest_NQR_line_MHz": 0.221}}}, "structure": {"cell": {"a": 4.172, "b": 6.302, "c": 12.517}, "sites": [["Ti", "2a", 0, 0, 0], ["Ir", "4h", 0, 0.2458, 0.5], ["Ir", "8l", 0, 0.252, 0.167], ["Al", "2d", 0.5, 0, 0.5], ["Al", "4i", 0, 0, 0.3326], ["Al", "4j", 0.5, 0, 0.1664]], "relaxed_in": "r²SCAN", "starting_structure": "a calculated one from the Alexandria database"}, "ground_state": {"method": "r²SCAN", "program": "dft", "energy_above_hull_meV_per_atom": 21, "magnetic_order": "none"}, "notes_on_the_results": {"notes": ["By Löwdin's projections in the DFT code, Ir1's d orbitals hold 8.13 electrons, and dxy + dx²−y² − (dxz + dyz)/2 − dz² is −0.08, with z along the axis of Vzz; Ir2's d orbitals hold 8.17 electrons, and dxy + dx²−y² − (dxz + dyz)/2 − dz² is −0.06, with z along the axis of Vzz. These counts move charge from anions to cations, so they compare only between sites with like neighbours, and to about 0.03 electron. A positive imbalance makes Vzz more positive, but uneven p orbitals, which aren't counted, often outweigh it.", "The gradient at Ir1 and Ir2 is less sure than the known error says.", "At Ti, Al1, Al2 and Al3, a coarser mesh of k-points may change the gradient by up to a quarter, or by 0.04 × 10²¹ V/m² where it is small.", "Where the asymmetry is near 1, Vzz's sign and axis say little."]}, "run_times": {"this_property": ["r²SCAN single point with electric field gradients (12 atoms, 1,125 k-points): 98 s on 4 vCPUs (Intel Xeon).", "r²SCAN single point with electric field gradients on a coarser k-mesh as a check (12 atoms, 540 k-points): 32 s on 4 vCPUs (Intel Xeon).", "r²SCAN single point (12 atoms, 540 k-points): 26 s on 4 vCPUs (AMD EPYC).", "Together these used 10 vCPU-minutes."]}}